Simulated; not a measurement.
{"material": "amorphous SiO₂/largely crystalline HfO₂ with an oxide layer of Ca, at 3.6×10¹⁴ cations/cm²", "family": "thinner and thicker dipole layers between amorphous silica and largely crystalline hafnia", "design": {"dopant": "Ca", "codopant": null, "share": 50, "cations": 4}, "added_cations_1e14_per_cm2": {"Ca": 3.63}, "method": "Learned potentials made this structure. NEP89 quenched the two films, and PET-MAD relaxed them, and then, with every mass set to 25 u, melted the middle of the stack at 5000 K, held it at 3200 K for 4.5 ps, cooled it to 1400 K in 9 ps and then to 100 K, and relaxed it. r²SCAN at 500 eV (PAW, Γ point, dipole correction) then relaxed it for up to 12 steps, towards 0.12 eV/Å. Atoms tagged 0 stayed where the potentials put them, and those tagged 2 moved as one body. The undoped stacks' and crystalline oxides' values were calculated beforehand in the DFT code, with the same PAW files. A threshold shift is the vacuum step of a blank, which is the same stack with a layer of HfO₂, less this stack's. The blank's layer has as many cations as this one. What HSE06 adds to the blank is taken from a blank with eight. No cell was tested for whether bonds still join the silica to the hafnia.", "check_against_measurements": "At this dose the method failed its check. With La, Al and Y, mean shifts from the blank were 0.165 V off, where predicting no shift gives 0.166, though the three came out in the measured order. From the stack with no layer, which wasn't the check's zero, they were 0.05 V off. The measured values were interpolated or scaled from other doses, and the other elements and quantities are unchecked at this one. No measured shift was compared for Ca.", "limits": "There is no silicon channel, gate metal or fixed charge, and the layer was put at the interface by hand. The potentials have no explicit long-range electrostatics. PET-MAD's energies favour large dipoles more than r²SCAN's do, so it probably exaggerates differences between layers. The slab's free faces can set its gap. The melt's height is fixed by an assumed volume for each oxide, which the added thickness mostly repeats.", "note": "This is one small glass. Its step scatters from glass to glass by 0.6 to 1.2 V, depending on the layer, so only the mean of many is a prediction. A state's shares are as the DFT code divides it among the atoms, and another division would give other shares.", "zero_of_the_shifts": "The blank only adds HfO₂ to HfO₂, which should shift nothing, yet its vacuum step lies 0.21 ± 0.05 V from that of the stack with no layer, for an unknown cause. So the zero of these shifts is unsure by about that much, and those from the blank were mostly more negative than the measured ones.", "threshold_shift_of_all_cells_V": {"mean": -0.455, "standard_error": 0.08, "cells": 128, "mean_from_the_stack_with_no_layer": -0.241}, "r2SCAN": {"vacuum_step_hafnia_less_silica_eV": 1.503, "slab_gap_eV": 2.724, "highest_filled_state_shares": {"O": 0.94, "Si": 0.0, "Hf": 0.05, "Ca": 0.0}, "lowest_empty_state_shares": {"O": 0.65, "Si": 0.29, "Hf": 0.0, "Ca": 0.05}, "threshold_shift_V": -2.691, "largest_force_left_eV_per_angstrom": 0.074, "dopants": {"Ca": {"effective_coordination_number": 4.56, "oxygen_bond_angstrom": 2.344, "share_of_its_oxygens_on_Si": 0.58, "share_of_its_oxygens_on_Hf": 0.68}}, "Si_O_Si_bridges": 42, "oxygens_on_one_Si": 12, "O_O_bonds": 0}, "structure_from_the_learned_potentials": {"cell_angstrom": [10.5, 10.5, 28.0], "elements": "O O O O O O Si O O O O O Si Si O O Si O O Si O O Si Si O O O Si O Si Si O O O O O Si O O O Si O O Si Si Si O Si Si Si Si Si O O Si Si O O O O O Si O O Si O O O O O O O Hf O Hf Hf O Hf Hf Hf O Hf O O O O O O O Hf Hf O Hf Hf O O O O Hf O O O Hf O O O O Hf O O O O O Hf O O O Hf Hf Hf O Hf O O O Hf Hf O O O O O O O O O O Hf Hf O O O Hf O Ca O O O O Ca Ca Ca", "tags": "11011101000011110100001111110101011001101010001011111001111110011000000121112121222212212121211121221121211211122111211112222122112212222121112211111111", "positions_angstrom": [[8.813, 3.25, 11.724], [4.406, 9.28, 13.465], [5.738, 10.232, 6.487], [5.058, 4.219, 13.93], [2.924, 4.272, 16.477], [4.294, 1.4, 13.365], [6.43, 6.566, 7.716], [3.022, 7.632, 11.52], [1.25, 0.537, 7.601], [0.655, 1.933, 5.48], [3.642, 8.702, 6.926], [6.142, 5.999, 9.237], [4.89, 1.805, 11.931], [4.413, 7.171, 10.805], [10.05, 1.378, 9.265], [6.446, 7.656, 13.963], [0.728, 7.141, 8.117], [4.359, 0.744, 10.846], [9.621, 7.134, 5.57], [8.644, 1.46, 8.455], [10.139, 5.967, 7.874], [3.02, 0.403, 5.808], [5.27, 4.568, 12.388], [8.422, 9.849, 12.254], [6.039, 8.602, 16.6], [8.525, 0.543, 11.154], [0.652, 8.088, 12.039], [9.707, 7.382, 12.388], [0.461, 9.756, 5.375], [6.382, 7.392, 15.585], [0.999, 1.764, 8.637], [4.613, 5.78, 11.582], [2.16, 6.698, 7.464], [0.989, 7.386, 9.676], [6.923, 4.805, 12.129], [4.944, 6.432, 7.001], [1.363, 0.512, 5.984], [7.757, 2.435, 9.518], [8.627, 8.359, 11.636], [7.773, 0.113, 8.229], [3.203, 0.454, 9.76], [8.379, 9.39, 6.058], [8.873, 4.531, 14.154], [7.14, 9.61, 7.115], [4.124, 10.233, 6.865], [3.674, 7.267, 7.636], [6.912, 9.918, 12.855], [10.28, 2.947, 6.465], [1.732, 8.26, 10.828], [10.102, 0.621, 14.479], [4.054, 0.098, 14.387], [7.91, 2.018, 11.133], [9.286, 5.841, 11.798], [0.056, 8.493, 7.521], [9.87, 8.713, 6.068], [5.813, 8.709, 12.912], [6.551, 1.9, 12.019], [2.222, 9.708, 10.199], [4.607, 3.331, 11.523], [9.631, 7.322, 13.966], [0.209, 10.176, 15.691], [9.252, 5.818, 6.518], [8.962, 2.128, 7.003], [5.583, 8.152, 11.393], [8.493, 4.611, 12.632], [9.746, 4.379, 5.874], [3.961, 7.389, 9.231], [6.796, 8.162, 7.779], [7.65, 5.815, 6.923], [4.055, 0.388, 8.358], [0.745, 3.134, 7.78], [2.208, 1.763, 9.685], [5.195, 6.699, 21.095], [10.348, 4.632, 16.833], [5.097, 0.298, 17.506], [9.531, 5.998, 15.556], [5.194, 2.815, 22.568], [6.893, 8.001, 18.465], [3.444, 4.111, 22.198], [1.758, 0.564, 17.046], [1.695, 2.816, 22.571], [6.946, 9.362, 22.196], [10.445, 0.332, 20.81], [6.944, 2.861, 20.614], [8.466, 9.258, 17.95], [5.197, 8.067, 22.566], [5.194, 0.008, 22.62], [6.624, 3.498, 16.249], [3.443, 2.86, 20.613], [1.649, 5.796, 17.141], [3.445, 9.362, 22.196], [3.202, 9.825, 17.747], [6.942, 4.111, 22.198], [10.275, 3.304, 18.507], [7.018, 1.135, 17.284], [1.636, 4.345, 18.69], [3.445, 0.333, 20.806], [9.592, 10.089, 13.3], [8.693, 6.698, 21.096], [10.448, 8.112, 20.61], [0.507, 1.776, 13.92], [0.38, 10.038, 18.162], [10.445, 9.359, 22.197], [1.801, 1.676, 18.944], [3.446, 5.584, 20.809], [0.193, 2.018, 16.928], [5.11, 1.721, 18.982], [1.694, 6.697, 21.094], [8.719, 1.078, 15.234], [3.492, 1.766, 16.938], [8.917, 1.632, 18.931], [8.695, 8.066, 22.567], [8.694, 0.008, 22.625], [6.841, 3.008, 18.289], [8.449, 4.094, 18.526], [2.946, 7.278, 16.738], [10.446, 2.859, 20.616], [9.083, 0.527, 17.249], [10.221, 8.21, 18.539], [3.288, 3.088, 18.486], [2.634, 10.361, 15.061], [5.196, 1.448, 21.095], [3.446, 8.111, 20.611], [1.694, 5.257, 22.621], [5.194, 5.257, 22.623], [4.908, 4.47, 16.015], [1.695, 1.448, 21.098], [8.696, 2.817, 22.571], [1.097, 5.829, 15.043], [5.059, 4.125, 18.11], [8.691, 5.257, 22.624], [6.943, 5.584, 20.808], [1.674, 7.127, 18.942], [6.948, 8.112, 20.61], [1.694, 8.066, 22.565], [6.947, 0.336, 20.808], [1.696, 0.007, 22.623], [3.622, 8.029, 18.477], [10.444, 4.111, 22.2], [5.225, 6.311, 15.772], [5.227, 6.837, 18.922], [8.642, 6.983, 19.029], [8.697, 1.449, 21.099], [10.442, 5.584, 20.81], [1.493, 8.188, 14.972], [5.244, 0.35, 15.43], [5.423, 9.387, 18.875], [7.757, 6.784, 16.197], [0.082, 7.326, 16.79], [6.761, 1.855, 14.815], [1.066, 3.482, 15.107], [7.917, 5.015, 9.857]]}, "structure_after_r2SCAN": {"cell_angstrom": [10.5, 10.5, 28.0], "elements": "O O O O O O Si O O O O O Si Si O O Si O O Si O O Si Si O O O Si O Si Si O O O O O Si O O O Si O O Si Si Si O Si Si Si Si Si O O Si Si O O O O O Si O O Si O O O O O O O Hf O Hf Hf O Hf Hf Hf O Hf O O O O O O O Hf Hf O Hf Hf O O O O Hf O O O Hf O O O O Hf O O O O O Hf O O O Hf Hf Hf O Hf O O O Hf Hf O O O O O O O O O O Hf Hf O O O Hf O Ca O O O O Ca Ca Ca", "tags": "11011101000011110100001111110101011001101010001011111001111110011000000121112121222212212121211121221121211211122111211112222122112212222121112211111111", "positions_angstrom": [[8.76, 3.347, 11.653], [4.327, 9.426, 13.364], [5.738, 10.232, 6.487], [5.01, 4.247, 13.89], [2.809, 4.401, 16.404], [4.176, 1.531, 13.284], [6.43, 6.566, 7.716], [2.95, 7.681, 11.51], [1.25, 0.537, 7.601], [0.655, 1.933, 5.48], [3.642, 8.702, 6.926], [6.142, 5.999, 9.237], [4.843, 1.906, 11.884], [4.354, 7.24, 10.822], [10.053, 1.37, 9.251], [6.351, 7.773, 13.89], [0.728, 7.141, 8.117], [4.367, 0.802, 10.812], [9.621, 7.134, 5.57], [8.644, 1.46, 8.455], [10.139, 5.967, 7.874], [3.02, 0.403, 5.808], [5.228, 4.631, 12.364], [8.358, 9.925, 12.191], [5.91, 8.735, 16.508], [8.466, 0.617, 11.084], [0.565, 8.156, 11.999], [9.607, 7.465, 12.337], [0.461, 9.756, 5.375], [6.264, 7.518, 15.515], [0.999, 1.764, 8.637], [4.569, 5.864, 11.598], [2.16, 6.698, 7.464], [0.973, 7.411, 9.664], [6.877, 4.878, 12.103], [4.944, 6.432, 7.001], [1.363, 0.512, 5.984], [7.755, 2.475, 9.461], [8.562, 8.445, 11.542], [7.773, 0.113, 8.229], [3.202, 0.478, 9.759], [8.379, 9.39, 6.058], [8.83, 4.604, 14.115], [7.14, 9.61, 7.115], [4.124, 10.233, 6.865], [3.674, 7.267, 7.636], [6.848, 10.021, 12.767], [10.28, 2.947, 6.465], [1.67, 8.318, 10.824], [10.014, 0.732, 14.392], [3.957, 0.225, 14.305], [7.866, 2.093, 11.097], [9.226, 5.917, 11.742], [0.056, 8.493, 7.521], [9.87, 8.713, 6.068], [5.734, 8.834, 12.853], [6.504, 2.001, 11.966], [2.195, 9.749, 10.174], [4.574, 3.425, 11.44], [9.465, 7.417, 13.903], [0.122, 10.301, 15.602], [9.252, 5.818, 6.518], [8.962, 2.128, 7.003], [5.509, 8.258, 11.336], [8.445, 4.692, 12.603], [9.746, 4.379, 5.874], [3.961, 7.389, 9.231], [6.796, 8.162, 7.779], [7.65, 5.815, 6.923], [4.055, 0.388, 8.358], [0.745, 3.134, 7.78], [2.22, 1.794, 9.658], [5.073, 6.826, 21.014], [10.245, 4.757, 16.771], [4.981, 0.426, 17.424], [9.421, 6.129, 15.527], [5.072, 2.942, 22.488], [6.779, 8.126, 18.397], [3.322, 4.238, 22.118], [1.647, 0.703, 16.976], [1.573, 2.942, 22.49], [6.824, 9.489, 22.115], [10.323, 0.459, 20.729], [6.822, 2.988, 20.533], [8.342, 9.384, 17.854], [5.075, 8.194, 22.486], [5.072, 0.134, 22.54], [6.54, 3.678, 16.216], [3.32, 2.987, 20.533], [1.539, 5.916, 17.094], [3.323, 9.488, 22.115], [3.088, 9.945, 17.631], [6.82, 4.238, 22.118], [10.172, 3.42, 18.44], [6.902, 1.279, 17.171], [1.531, 4.473, 18.635], [3.323, 0.46, 20.726], [9.538, 10.173, 13.217], [8.57, 6.824, 21.016], [10.326, 8.238, 20.529], [0.385, 1.904, 13.808], [0.252, 10.171, 18.072], [10.323, 9.486, 22.117], [1.683, 1.802, 18.847], [3.324, 5.711, 20.729], [0.074, 2.152, 16.833], [5.0, 1.842, 18.898], [1.572, 6.824, 21.013], [8.616, 1.17, 15.123], [3.39, 1.899, 16.852], [8.786, 1.757, 18.831], [8.573, 8.193, 22.487], [8.572, 0.135, 22.545], [6.751, 3.127, 18.243], [8.352, 4.219, 18.474], [2.84, 7.385, 16.668], [10.323, 2.986, 20.536], [8.965, 0.647, 17.159], [10.098, 8.348, 18.471], [3.178, 3.213, 18.423], [2.534, 10.486, 14.957], [5.074, 1.575, 21.015], [3.324, 8.237, 20.531], [1.572, 5.384, 22.541], [5.072, 5.384, 22.542], [4.799, 4.6, 15.994], [1.572, 1.574, 21.017], [8.574, 2.943, 22.49], [0.971, 5.964, 14.969], [4.944, 4.254, 18.058], [8.569, 5.384, 22.544], [6.821, 5.71, 20.728], [1.546, 7.263, 18.856], [6.826, 8.239, 20.53], [1.572, 8.192, 22.484], [6.825, 0.462, 20.728], [1.573, 0.133, 22.543], [3.508, 8.169, 18.408], [10.322, 4.238, 22.12], [5.105, 6.43, 15.65], [5.106, 6.968, 18.823], [8.526, 7.119, 18.943], [8.574, 1.575, 21.019], [10.32, 5.71, 20.73], [1.409, 8.303, 14.964], [5.143, 0.484, 15.34], [5.295, 9.514, 18.79], [7.635, 6.909, 16.129], [-0.032, 7.457, 16.716], [6.667, 2.018, 14.825], [0.927, 3.619, 15.024], [7.917, 5.033, 9.862]]}, "run_times": ["melt and quench of 2 cells with the learned potential PET-MAD, 64 runs (152 atoms): 1,801 to 5,402 s each on 4 vCPUs (AMD EPYC, Intel Xeon).", "r²SCAN relaxation, 128 runs (152 atoms): 85 to 883 s each on 16 vCPUs (AMD EPYC, Intel Xeon).", "HSE06 single point, 4 runs (152 atoms): 352 to 643 s each on 16 vCPUs (AMD EPYC, Intel Xeon)."]}